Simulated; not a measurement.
{"formula": "AgPbCl3", "space_group": "Cm", "property": "spin–orbit splittings at the band edges", "method": {"name": "r²SCAN with spin–orbit coupling", "program": "dft", "known_error": "In our tests on 11 semiconductors with no atom heavier than tellurium, r²SCAN's split-off energies were typically 5% under the measured ones (in Carrier and Wei, arXiv:cond-mat/0403409), while its gaps are usually too narrow, and its spin splittings have had only one test against measurement (Sakano et al., arXiv:1205.3005)."}, "notes": ["The bands, and so the gap, were made self-consistent with spin–orbit coupling, with no atom moved.", "Coordinates of k are in the reciprocal axes of the conventional cell.", "The remaining notes are on the crystal's structure and ground state.", "r²SCAN+rVV10 puts Cu's and Ag's filled d levels too high, so such a compound's gap is typically 1 to 2 eV too narrow, and can close.", "With spin–orbit coupling a gap in r²SCAN+rVV10 is usually too narrow, so it needn't be nearer the real one than the gap without."], "caution": "The crystal's structure or ground state is in some doubt; see the notes after the results.", "values": {"r²SCAN_gap_without_the_coupling_eV": 3.11, "r²SCAN_gap_with_the_coupling_eV": 2.34, "valence_top_at": "near k = (0.04, 0.46, −0.5)", "conduction_bottom_at": "near k = (0.52, 0, −0.45)", "valence_spin_splitting_meV": 28, "conduction_spin_splitting_meV": 340}, "structure": {"cell": {"a": 12.578, "b": 4.123, "c": 5.687, "beta": 110.53}, "sites": [["Ag", "2a", 0, 0, 0], ["Pb", "2a", 0.317, 0, 0.3645], ["Cl", "2a", 0.3458, 0, 0.8988], ["Cl", "2a", 0.649, 0, 0.1463], ["Cl", "2a", 0.9871, 0, 0.4996]], "relaxed_in": "r²SCAN+rVV10", "starting_structure": "a calculated one from the Alexandria database"}, "ground_state": {"method": "r²SCAN+rVV10", "program": "dft", "energy_above_hull_meV_per_atom": 75, "magnetic_order": "none"}, "notes_on_the_results": {"notes": ["Without the coupling, neither edge is a threefold level that lies clear of the other bands, so no split-off energy is given.", "Spins at the valence edge: the band's two branches lie 28 meV apart, with their spins roughly along [3 0 2]. The edge is a valley away from the k-points at which time reversal makes them meet, so it has no linear coefficient. Of such points the band comes nearest to the edge at the zone-boundary point k = (0.5, 0.5, −0.5), 20 meV lower, near which its branches part by 2αk, with α of 0.09 eV Å roughly along [3 1 2], 0.06 roughly along [0 3 2], and next to nothing at right angles to both.", "Spins at the conduction edge: the band's two branches lie 335 meV apart, with their spins along [0 1 0]. The edge is a valley away from the k-points at which time reversal makes them meet, so it has no linear coefficient. Of such points the band comes nearest to the edge at the zone-boundary point k = (1, 0, −0.5), 91 meV higher, near which its branches part by 2αk, with α of 1.98 eV Å roughly along [0 0 1] and next to nothing across it.", "The remaining notes are on the crystal's structure and ground state.", "The crystal's relaxation moved far from the starting structure.", "The crystal's relaxation began in space group P1 with 5 atoms in the primitive cell, and ended within 0.03 Å of the higher symmetry of space group Cm.", "Another structure of this formula, one from Alexandria in space group R3c, lies 24 meV per atom below the crystal."]}, "run_times": {"this_property": ["r²SCAN single point, 2 runs (5 atoms): 8 s (80 k-points) and 21 s (324 k-points) on 4 vCPUs (Intel Xeon).", "r²SCAN single point with band energies, 3 runs (5 atoms, 80 k-points): from 8 s (bands at 15 k-points) to 19 s (bands at 198 k-points) on 4 vCPUs (Intel Xeon), summing to 40 s.", "r²SCAN+SOC single point with band energies (5 atoms, 80 k-points, with a search for the band edges over many further k-points): 20 s on 16 vCPUs (Intel Xeon).", "Together these used 9.9 vCPU-minutes."]}}